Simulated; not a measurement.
{"formula": "Cr3PdN", "space_group": "P-4m2", "property": "magnetic ground state among collinear orders", "method": {"name": "r²SCAN", "program": "dft", "known_error": "On metals of V to Ni other than oxides and halides in our tests, it told rightly whether a magnet has a net moment or is an antiferromagnet in 82 of 96, made strong magnets' net moments 14% too large on average, and gave moments to 13 of 22 that have no magnetic order. Its competing phases and elements may have used one too. Put on one zero, their energies agreed within 0.13 meV per atom in nine of ten, but about one magnetic run in fifty ended in another state."}, "notes": ["The moments are spins alone, and a site's is that within a sphere whose radius is about 0.4 of its atom's shortest bond.", "A label such as Cr2 counts that element's sites, in the structure's order.", "r²SCAN can give a metal moments that are too large, or that the real one lacks, and can choose the wrong order.", "r²SCAN's large moments on Cr made several metals' volumes over 5% too large in our tests.", "r²SCAN puts the magnetic metals Cr, Fe and Co too low in energy beside many of their compounds, so this crystal's energy above the hull may be too high."], "caution": "Some of these results are doubtful; see the notes after them.", "values": {"magnetic_order": "antiferromagnetic", "kind_of_order_is_decided_in_this_method": true, "net_moment_μB_per_formula_unit": 0.0, "site_moments_μB": {"Cr2": [2.46, -2.46], "Cr1": [2.6, -2.6]}, "list_of_orders": [{"order": "the ground state's order (spins opposed in 2/3 of the Cr–Cr pairs at 2.81 Å and 1/3 of the bridged Cr–Cr pairs at 3.97 Å)", "energy_meV_per_magnetic_atom": -428}, {"order": "spins opposed in half of the Cr–Cr pairs at 2.81 Å and all of the bridged Cr–Cr pairs at 3.97 Å", "energy_meV_per_magnetic_atom": -424}, {"order": "spins opposed in 2/3 of the Cr–Cr pairs at 2.81 Å and none of the bridged Cr–Cr pairs at 3.97 Å", "energy_meV_per_magnetic_atom": -398}, {"order": "parallel spins", "energy_meV_per_magnetic_atom": 0}]}, "structure": {"cell": {"a": 3.943, "c": 4.037}, "sites": [["Cr", "1a", 0, 0, 0], ["Cr", "2g", 0, 0.5, 0.4733], ["Pd", "1b", 0.5, 0.5, 0], ["N", "1d", 0, 0, 0.5]], "relaxed_in": "r²SCAN", "starting_structure": "a calculated one from the Materials Project"}, "ground_state": {"method": "r²SCAN", "program": "dft", "energy_above_hull_meV_per_atom": 24}, "notes_on_the_results": {"notes": ["By their coarse meshes of k-points, the list's energies can be several meV off.", "The crystal's relaxation began in space group Pm-3m with 5 atoms in the primitive cell, and didn't keep that symmetry.", "Spins are opposed in all of the Cr1–Cr2 pairs at 2.75 Å and in all of the Cr2–Cr2 pairs at 2.80 Å. The pairs that N bridges at over 140° are Cr–N–Cr at 3.94 Å (174°), all parallel; and Cr–N–Cr at 4.04 Å (180°), all opposed.", "This is the lowest state found from 17 collinear starts. The list's distances and energies, per Cr, are from rougher runs with fewer k-points, on one structure close to the final one. With the two compared states relaxed and with the full k-points, this state lies 428 meV per Cr below parallel spins. The list leaves out further states, from −311 up.", "By our own fit to the orders' energies, the Cr–Cr pairs at 2.81 Å favour opposed spins, yet this order has 1/3 of them parallel. So a non-collinear order, which this search leaves out, may be lower."]}}